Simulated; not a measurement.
{"formula": "BiMnO(PO4)", "space_group": "P-1", "property": "altermagnetism and spin splitting", "method": {"name": "r²SCAN+U (U = 1.7 eV on Mn)", "program": "dft", "known_error": "Its classing of a given order agreed with a second analysis for all 137 antiferromagnets in our tests, so it is as sure as the calculated order and structure."}, "notes": ["These values belong to the calculated collinear order, which may well not be the real one, and another order would have others.", "In the calculated order, spins are opposed in all of the Mn–Mn pairs at 3.48 Å and in none at 4.46 Å. The real crystal's pattern can be another.", "The values leave out spin–orbit coupling.", "The remaining notes are on the crystal's structure and ground state.", "In our tests on oxides of divalent Mn or Ni, the gap in r²SCAN with a U was mostly too narrow, by up to 1.8 eV.", "With spin–orbit coupling a gap in r²SCAN+U is usually too narrow, so it needn't be nearer the real one than the gap without.", "r²SCAN+U can choose the wrong magnetic order, or give one to a crystal that really has none."], "structure": {"cell": {"a": 5.322, "b": 6.748, "c": 6.792, "alpha": 110.26, "beta": 107.37, "gamma": 97.79}, "sites": [["Bi", "2i", 0.105, 0.2695, 0.047], ["Mn", "2i", 0.3298, 0.8718, 0.7085], ["P", "2i", 0.3349, 0.3247, 0.6212], ["O", "2i", 0.1063, 0.2815, 0.395], ["O", "2i", 0.2207, 0.176, 0.7219], ["O", "2i", 0.2626, 0.9998, 0.0451], ["O", "2i", 0.4057, 0.7285, 0.4106], ["O", "2i", 0.4048, 0.5695, 0.7833]], "relaxed_in": "r²SCAN+U (U = 1.7 eV on Mn)", "starting_structure": "a calculated one from the Open Quantum Materials Database"}, "values": {"is_altermagnet": false, "largest_spin_moment_within_a_sphere_μB": 4.21}, "ground_state": {"method": "r²SCAN+U", "program": "dft", "energy_above_hull_meV_per_atom": 0, "magnetic_order": "antiferromagnetic"}, "notes_on_the_results": {"notes": ["It isn't an altermagnet, since a translation takes one spin's atoms to the other's, which makes the two spins' bands the same at every k-point. None of the orders that were searched is one."]}}